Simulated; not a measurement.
{"formula": "Cu2In2Te3S", "space_group": "C2", "property": "point defect", "of": {"defect": "F on S's site"}, "method": {"name": "r²SCAN+rVV10 supercell at one k-point, searched from several starting structures in PBEsol, corrected for its size, and set against HSE06's band edges", "program": "VASP 6.6.1, with our DFT code for the band edges and the permittivity, and pydefect 0.10.1 for the correction", "known_error": "Twenty donors' levels were 0.15 eV from measured ones on average, but the seven deeper than 0.1 eV were 0.4 off and the worst 1.4; formation energies were 0.5 eV off for Schottky and Frenkel pairs, nearly all in halides, and a like calculation of neutral oxygen vacancies was 0.8 eV off."}, "notes": ["F₂ is taken as no richer than at 1000 K and 1 bar, and all else is at 0 K.", "Only the nearest neighbours are listed, so longer bonds may be left out.", "The remaining notes are on the crystal's structure and ground state.", "r²SCAN+rVV10 puts Cu's and Ag's filled d levels too high, so such a compound's gap is typically 0.6 to 1.1 eV too narrow, and can close.", "With spin–orbit coupling a gap in r²SCAN+rVV10 is usually too narrow, so it needn't be nearer the real one than the gap without."], "caution": "Some of these results are doubtful; see the notes after them.", "values": {"host_band_gap_eV": 0.99, "stable_charges": [1, -1], "further_charges_may_be_stable": true, "transition_levels": [{"charges": "+1/-1", "above_valence_band_eV": 0.51, "below_conduction_band_eV": 0.48}], "formation_energy_with_fermi_level_at_valence_band_top_eV": {"+1": 1.09, "-1": 2.11, "-2": 3.65}, "formation_energy_with_fermi_level_in_mid_gap_eV": 1.58, "growth_for_these_energies": {"favours_the_defect": "most", "chemical_potentials_from_elements_at_0_K_eV": {"F": -3.63, "S": -1.05}, "in_equilibrium_with": ["the phases into which the crystal would decompose, in its place", "elemental Cu", "solid CuInS₂ from the Materials Project", "solid CuInTe₂ from the Materials Project", "solid InF₃ from the Materials Project", "solid InTe (structure by analogy)"]}}, "structure": {"cell": {"a": 13.473, "b": 6.014, "c": 6.04, "beta": 116.6}, "sites": [["Cu", "4c", 0.1131, 0, 0.8351], ["In", "4c", 0.1203, 0.4564, 0.3844], ["Te", "2a", 0, 0.759, 0], ["Te", "4c", 0.2492, 0.7257, 0.7884], ["S", "2b", 0, 0.2036, 0.5]], "relaxed_in": "r²SCAN+rVV10", "starting_structure": "a calculated one from the Open Quantum Materials Database"}, "ground_state": {"method": "r²SCAN+rVV10", "program": "our DFT code", "energy_above_hull_meV_per_atom": 20, "magnetic_order": "none"}, "notes_on_the_results": {"notes": ["Charges from +1 to −3 were calculated, in a supercell of 48 atoms whose images lie 11.3 Å apart. There, at one mean-value k-point, away from Γ, VASP relaxed 19 defect structures with PBEsol, and then, with r²SCAN+rVV10, the best at each charge that the defect held. A relaxation stops, often at its first step in the second functional, once it is predicted to gain under 4 meV more in the first or 8 meV in the second, and that gain is counted. One that runs out of steps may have up to 50 meV left. The size correction (after Kumagai and Oba) uses a static permittivity of 12.5 to 13.7 by axis, from our DFT code's perturbation theory with r²SCAN. That functional gives this crystal a direct gap of only 0.45 eV, so the permittivity is a rough one, from a coarse k-mesh that avoids the points of high symmetry.", "Aligned by the mean electrostatic potential, HSE06's valence-band top lies 0.42 eV below r²SCAN+rVV10's, and its conduction-band bottom 0.14 eV above r²SCAN+rVV10's, whose gap is 0.43 eV with the supercell's settings. These values leave out spin–orbit coupling, which narrows the ground state's gap by 0.12 eV. Unless it is said below, a deep level stays put while those edges move, so its depth changes by that edge's shift.", "The level (+1/−1) is where those two charges cross, but the charge 0 may be stable between them, since not every starting structure settled in the search for a distortion that traps its electron. The charge of −1 may not be stable at all, since the state at a charge of 0 may lie lower.", "At a charge of +1, it has 2 In at 2.17 Å, where S had 2 Cu at 2.27 Å and 2 In at 2.54 Å (of which 2 Cu are now 3.53 to 3.61 Å away), and lies 0.8 Å off the site, and 2 Cu atoms have moved 0.8 Å away from the defect's site. At a charge of −1, it has 2 Cu at 2.15 Å and 1 In at 2.28 Å, where S had 2 Cu at 2.27 Å and 2 In at 2.54 Å (of which 1 In is now 3.17 Å away), and lies 1.1 Å off the site, and one In atom has moved 0.7 Å towards the defect's site.", "These energies put the crystal 20 meV per atom above its competing phases of other formulas, which is within the functional's error, so it is taken as level with them, which narrows the chemical potentials' range or fixes them.", "Not every starting structure settled in the search for a distortion that traps an electron at a charge of +1, so a lower state at a charge of 0 may have been missed.", "These further numbers aren't settled. By r²SCAN+rVV10's own states, at +1, 0, −1, −2 and −3, (+1/0) lies 0.33 eV inside the conduction band. A carrier in a wide orbital is counted from its band edge there, and moves with it from r²SCAN to HSE06. The energy of so spread a hole depends on the cell. At its one k-point, the perfect crystal's highest filled level lies 0.12 eV below the valence-band top.", "With the Fermi level at the valence-band top, the formation energy is 5.14 eV at a charge of −3. By these runs that charge is never stable, and in a larger cell the defect may not keep it."]}, "run_times": {"this_property": ["Our DFT code, r²SCAN single point, 2 runs (8 atoms): 14 s (50 k-points) and 20 s (200 k-points) on 4 vCPUs.", "Our DFT code, r²SCAN single point with band energies, 3 runs (8 atoms): from 10 s (5×5×5 k-mesh, bands at 4 k-points) to 40 s (96 k-points, bands at 194 k-points) on 4 vCPUs, summing to 67 s.", "Our DFT code, HSE06 single point with band energies (8 atoms, 75 k-points, bands at 1 k-point): 2.0 min on 16 vCPUs (Intel Xeon).", "Our DFT code, HSE06 single point (8 atoms, 75 k-points): 62 s on 16 vCPUs (AMD EPYC).", "Our DFT code, r²SCAN DFPT permittivity and Born charges with their ground state (8 atoms, 48 k-points): 6.6 min on 4 vCPUs (AMD EPYC 9R45).", "Our DFT code, r²SCAN DFPT Γ-point phonons with their ground state (8 atoms, 48 k-points): 29 min on 4 vCPUs (AMD EPYC 9R45).", "pydefect, finite-size charge corrections, 23 runs: 2 to 3 s each on 4 vCPUs (AMD EPYC), summing to 47 s.", "Its runs, timed or not, include those on the perfect crystal, and any on an element, but not those behind its hull of competing phases."]}}